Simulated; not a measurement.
{"formula": "AcPtAl4Si2", "space_group": "P4/mmm", "property": "electric field gradients and quadrupole couplings", "method": {"name": "r²SCAN", "program": "dft", "known_error": "These runs use's own PAW data, which differ from the ground state's."}, "notes": ["The gradients are for atoms at rest. Vzz is the tensor's principal value of largest size. A coupling is the size of eQVzz/h, for the isotope's tabulated quadrupole moment Q (Stone, IAEA, INDC(NDS)-0833, 2021).", "Spin–orbit coupling is left out, which can move the gradients at and beside Pt. In our tests it moved some heavy elements' by next to nothing, and Bi's in Bi₂Se₃ by over half.", "We haven't compared a gradient at Ac and Pt with measurement, so the known error doesn't cover it."], "caution": "Some of these results are doubtful; see the notes after them.", "values": {"sites": {"Ac": {"Vzz_1e21_V_per_m2": 12.7, "asymmetry": 0.0}, "Pt": {"Vzz_1e21_V_per_m2": 7.96, "asymmetry": 0.0, "Vzz_axis": "along c"}, "Al": {"Vzz_1e21_V_per_m2": 3.14, "asymmetry": 0.46, "isotope": "27Al", "quadrupole_coupling_size_MHz": 11.1, "highest_NQR_line_MHz": 3.22}, "Si": {"Vzz_1e21_V_per_m2": 1.07, "asymmetry": 0.0}}}, "structure": {"cell": {"a": 4.377, "c": 7.912}, "sites": [["Ac", "1a", 0, 0, 0], ["Pt", "1b", 0, 0, 0.5], ["Al", "4i", 0, 0.5, 0.3309], ["Si", "2h", 0.5, 0.5, 0.1492]], "relaxed_in": "r²SCAN", "starting_structure": "a guess, made by putting other elements into another crystal's structure, and relaxing or resizing it with learned potentials"}, "ground_state": {"method": "r²SCAN", "program": "dft", "energy_above_hull_meV_per_atom": 0, "magnetic_order": "none"}, "notes_on_the_results": {"notes": ["By Löwdin's projections in the DFT code, Pt's d orbitals hold 8.97 electrons, and dxy + dx²−y² − (dxz + dyz)/2 − dz² is −0.03, with z along the axis of Vzz. These counts move charge from anions to cations, so they compare only between sites with like neighbours, and to about 0.03 electron. A positive imbalance makes Vzz more positive, but uneven p orbitals, which aren't counted, often outweigh it.", "The gradient at Pt is what is left of large parts that cancel.", "At Ac, Al and Si, a coarser mesh of k-points may change the gradient by up to a quarter, or by 0.04 × 10²¹ V/m² where it is small."]}, "run_times": {"this_property": ["r²SCAN single point with electric field gradients (8 atoms, 2,700 k-points): 77 s on 4 vCPUs (Intel Xeon).", "r²SCAN single point with electric field gradients on a coarser k-mesh as a check (8 atoms, 1,210 k-points): 21 s on 4 vCPUs (Intel Xeon).", "r²SCAN single point (8 atoms, 576 k-points): 22 s on 4 vCPUs (Intel Xeon).", "Together these used 8.0 vCPU-minutes."]}}